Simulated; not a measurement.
{"film": "amorphous InGaZnO₄", "defect": "an oxygen vacancy", "method": "Plane-wave PAW DFT in VASP 6.6.1, with the potentials In_d, Ga_d_GW, Zn, O and H, at 450 eV, in a periodic amorphous cell of about 72 metal atoms, made self-consistent at the one k-point (¼, ¼, ¼). Each run begins with a rough one in PBEsol, which in a charged cell gives a BRMIX warning, as it starts from neutral atoms. Every run is a single point at a structure that r²SCAN relaxed in our DFT code, in a cell that a learned potential had quenched. A defect's structure is a minimum from a search about one site. It needn't be the lowest there, nor its charge the stable one. The cell has one defect for about 100 O, and a uniform background cancels any charge. Its O are matched to the perfect film's by the least movement, which also names any vacant site, and a distance from the defect is from the nearest of that site and its H. The O K edge is the absorption of X-rays by one O's 1s electron, in the dipole approximation, as the mean of three polarisations. The cell is made self-consistent, without spin, with a whole 1s electron or half of one taken from that O and from the cell, in the meta-GGA r²SCAN or LAK. With that density held, the empty levels are found at four special k-points. A line's energy is its level, plus the cost in total energy of the whole hole in the same functional, plus one constant for each method, which puts crystalline ZnO's highest peak at 537.6 eV, the median of seven published spectra, which span 1.1 eV. Lines are Gaussians, 1 eV wide at half height, and there are no vibrations or excitations of a second electron. Everything is for 528 to 548 eV. The edge is where the cross-section first reaches 0.25 Mb, the mean energy is weighted by it, and a peak is a maximum that stands out by 3% of the highest. An initial-state shift is the depth of r²SCAN's 1s level with no hole, less the mean in the perfect cell. For that, the levels of the half of the atoms that lie furthest from the defect are aligned with the perfect cell's. The O is the hydroxyl's, or at a vacancy the one within 4 Å whose level the vacancy changes most, up or down. It's compared with the O at the same site of the perfect film. A film's spectrum would be the mean over all its O. The initial-state shifts aren't corrected for the charged defect's periodic images or background. In, Ga and Zn count as bonded to O within 2.65, 2.35 and 2.5 Å, and to H within 2.45, 2.2 and 2.25, and H to O within 1.3.", "film's_making": "The film is modelled by 8 cubic, periodic and stoichiometric cells of 168 atoms, with no surface and no hydrogen of their own. A learned potential cooled each from a melt, at 10 K/ps from 1,900 to 700 K, at no pressure. r²SCAN relaxed the cells to zero pressure, though a cube keeps a shear stress of about 1 GPa, and aged them: it put a vacancy (neutral, and +2) or a proton at each O, or a hydride beside each metal atom, relaxed, undid that and relaxed again, and kept any form that was over 0.04 eV lower with no O–O or metal–metal bond. A wider search can still find lower ones. A sputtered or ALD film isn't made so, and its structure may differ.", "known_errors": "At three sites in r²SCAN with a whole hole, a 3×3×3 mesh in place of the four k-points changed the cross-section by 1% on average, and moved the edge and peaks by at most 0.1 eV, though a faint peak can come or go. No larger cell was tried, and no second code has repeated a spectrum.", "lab_check": "Six measured peaks of crystalline β-Ga₂O₃, In₂O₃ and Mg(OH)₂ were compared with our nearest ones. On the scale that we had fixed beforehand, from the highest peaks of ZnO and MgO, r²SCAN's with a whole hole were 1.0 eV off on average, or 30% of the peaks' spacing, which misses our bar of 15%. That matched different peaks of MgO, so after seeing the spectra we set the scale here on ZnO alone. On it the miss is 0.5 eV (15%) with a whole hole in either functional, which is no fresh test. Half a hole does as well on the oxides, but gives no separate first peak in the hydroxide. The heights weren't checked, and we found no measured spectrum of a film like these or of a defect.", "series": "O K edges: oxygen vacancies in amorphous InGaZnO₄", "cell": {"name": "cell 8, site 93", "atoms_with_no_defect": "In24 Ga24 Zn24 O96", "side_Å": 12.92, "film's_density_g/cm³": 5.84}, "charge": "+2", "metals_about_the_vacant_site_in_the_perfect_film": "In2Zn2", "atoms_within_4_Å_of_the_defect_or_described_below,_by_their_numbers_in_this_cell,_xyz_in_Å": "the vacant site: 0.00 0.00 0.00; O 94: -0.61 -0.58 1.87; Zn 70: 0.95 0.73 1.74; In 0: -2.25 -0.30 0.57; In 1: -0.25 1.68 -1.63; O 120: 2.22 -0.51 1.04; O 92: -1.99 1.51 -0.39; O 96: 1.47 0.45 -2.03; Zn 63: 1.68 -1.94 -0.18; O 97: 0.60 -2.21 -1.89; O 156: -1.06 0.09 -2.93; Ga 25: -0.60 -2.47 1.89; Ga 26: 0.66 -0.75 -3.20; O 80: -2.88 -1.41 -1.14; O 83: 0.76 -3.19 0.96; O 123: 1.07 2.85 1.61; O 98: 1.26 3.03 -1.19; O 137: -2.39 -2.48 1.23; O 73: 0.70 1.10 3.68", "about_this_form": ["A wider search in r²SCAN has since found a lower form at this site and charge."], "O": "atom 94", "is": "the most changed O within 4 Å", "neighbours_(and_how_many_O_each_metal_has)": "Ga at 1.88 Å (4 O), Zn at 2.04 Å (4 O), In at 2.11 Å (5 O), Zn at 2.37 Å (4 O)", "from_the_defect_Å": 2.05, "in_the_perfect_film": "Ga at 1.83 Å (4 O), Zn at 1.98 Å (4 O), Zn at 2.10 Å (4 O), In at 2.23 Å (6 O)", "moved_from_there_Å": 0.6, "initial-state_shift_in_r²SCAN_eV": 0.68, "of_which_the_change_from_the_perfect_film_eV": 0.9, "absorption_in_the_perfect_film": {"cross-section_in_Mb_at_every_0.5_eV_from_528_eV": {"r²SCAN, whole hole": "0.00 0.00 0.00 0.00 0.00 0.01 0.03 0.08 0.18 0.38 0.65 0.87 0.92 0.88 0.77 0.63 0.57 0.63 0.80 1.02 1.11 1.02 0.86 0.72 0.63 0.55 0.47 0.40 0.38 0.38 0.40 0.42 0.42 0.39 0.38 0.37 0.33 0.31 0.32 0.33 0.34", "r²SCAN, half a hole": "0.00 0.00 0.00 0.00 0.01 0.02 0.05 0.11 0.20 0.36 0.57 0.74 0.85 0.91 0.83 0.71 0.64 0.66 0.80 1.04 1.19 1.17 1.11 1.05 0.91 0.77 0.64 0.54 0.50 0.50 0.53 0.52 0.49 0.49 0.49 0.43 0.37 0.36 0.38 0.38 0.39", "LAK, whole hole": "0.00 0.00 0.00 0.00 0.00 0.01 0.03 0.09 0.21 0.43 0.68 0.84 0.87 0.83 0.72 0.58 0.56 0.65 0.82 0.99 1.03 0.95 0.81 0.68 0.60 0.53 0.45 0.39 0.36 0.36 0.39 0.42 0.42 0.39 0.38 0.36 0.32 0.30 0.31 0.33 0.33"}, "peaks_in_eV_(and_Mb)": {"r²SCAN, whole hole": "533.9 (0.92), 538.0 (1.11), 543.7 (0.43)", "r²SCAN, half a hole": "534.5 (0.91), 538.1 (1.20), 543.2 (0.53)", "LAK, whole hole": "533.9 (0.87), 537.8 (1.04), 543.7 (0.42)"}, "edge_eV": {"r²SCAN, whole hole": 532.2, "r²SCAN, half a hole": 532.17, "LAK, whole hole": 532.1}, "mean_energy_eV": {"r²SCAN, whole hole": 538.74, "r²SCAN, half a hole": 539.08, "LAK, whole hole": 538.71}}, "absorption_with_the_defect": {"cross-section_in_Mb_at_every_0.5_eV_from_528_eV": {"r²SCAN, whole hole": "0.00 0.00 0.00 0.00 0.00 0.02 0.08 0.16 0.26 0.53 0.87 1.06 1.12 1.05 0.92 0.78 0.67 0.59 0.56 0.64 0.73 0.71 0.65 0.62 0.60 0.60 0.56 0.48 0.39 0.33 0.31 0.31 0.27 0.25 0.26 0.29 0.34 0.38 0.41 0.43 0.43", "r²SCAN, half a hole": "0.00 0.00 0.00 0.00 0.01 0.04 0.10 0.18 0.30 0.48 0.71 0.92 1.11 1.16 1.08 0.98 0.86 0.73 0.72 0.84 0.89 0.80 0.74 0.74 0.79 0.81 0.75 0.64 0.51 0.44 0.42 0.36 0.31 0.30 0.31 0.35 0.40 0.43 0.45 0.47 0.46", "LAK, whole hole": "0.00 0.00 0.00 0.00 0.00 0.03 0.11 0.17 0.31 0.62 0.92 1.01 1.03 0.96 0.86 0.75 0.67 0.58 0.55 0.62 0.69 0.67 0.61 0.61 0.58 0.57 0.54 0.46 0.37 0.32 0.30 0.29 0.26 0.26 0.28 0.31 0.35 0.39 0.41 0.41 0.41"}, "peaks_in_eV_(and_Mb)": {"r²SCAN, whole hole": "534.0 (1.12), 538.1 (0.74)", "r²SCAN, half a hole": "534.4 (1.17), 537.9 (0.89), 540.4 (0.82)", "LAK, whole hole": "533.9 (1.03), 538.1 (0.70)"}, "edge_eV": {"r²SCAN, whole hole": 531.97, "r²SCAN, half a hole": 531.82, "LAK, whole hole": 531.86}, "mean_energy_eV": {"r²SCAN, whole hole": 538.35, "r²SCAN, half a hole": 538.58, "LAK, whole hole": 538.31}}, "change_from_the_perfect_film_eV": {"edge": {"r²SCAN, whole hole": -0.24, "r²SCAN, half a hole": -0.35, "LAK, whole hole": -0.24}, "mean energy": {"r²SCAN, whole hole": -0.39, "r²SCAN, half a hole": -0.51, "LAK, whole hole": -0.4}}, "run_times": ["r²SCAN ground state, with core levels and field gradients, in VASP, 2 runs (167 to 168 atoms): 492 to 803 s each on 16 vCPUs (AMD EPYC).", "r²SCAN single point with a core hole, and its absorption at that density, in VASP, 2 runs (167 to 168 atoms): 1,405 to 2,117 s each on 16 vCPUs (AMD EPYC, Intel Xeon).", "r²SCAN single point with half a core hole, and its absorption at that density, in VASP, 2 runs (167 to 168 atoms): 1,514 to 1,600 s each on 16 vCPUs (AMD EPYC, Intel Xeon).", "LAK single point with a core hole, and its absorption at that density, in VASP, 2 runs (167 to 168 atoms): 1,710 to 2,582 s each on 16 vCPUs (AMD EPYC, Intel Xeon).", "LAK ground state, with core levels and field gradients, in VASP, 2 runs (167 to 168 atoms): 718 to 1,145 s each on 16 vCPUs (AMD EPYC, Intel Xeon)."]}